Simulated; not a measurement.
{"formula": "Tm2O2Se", "space_group": "P-3m1", "property": "effective masses", "method": {"name": "r²SCAN without spin–orbit coupling or phonons, as the bare bands' conductivity masses, averaged over each edge's carriers at 300 K", "program": "Our DFT code and BoltzTraP2 26.3.1", "known_error": "We have no test with 4f electrons in the core, and in our tests against HSE06 with spin–orbit coupling, r²SCAN's mean masses were 8% off for the electrons of 12 semiconductors and 13% off for the holes of nine, which were mostly too light."}, "notes": ["A carrier's mass is the harmonic mean over directions.", "The distance to the next band is the least at one k-point, among the states within 0.1 eV of the edge.", "Real 4f levels, which are left out, can lie within the gap, and then take the place of a band edge.", "The remaining notes are on the crystal's structure and ground state.", "Tm is calculated as trivalent, with its 4f electrons held in the core, so their moment and levels are left out. Its PAW file is pslibrary's, regenerated with an added f projector that was set by agreement with VASP.", "Tm's empty 4f level may really lie below the conduction band, and narrow the gap.", "The gap in r²SCAN is usually too narrow, unless a real 4f level lies inside it."], "caution": "Some of these results are doubtful; see the notes after them.", "values": {"electron_mass_mₑ": 0.61, "electron_masses_by_direction_mₑ": {"in the ab plane": 0.57, "along c": 0.71}, "electron_density_of_states_mass_mₑ": 1.1, "effective_density_of_conduction_states_at_300_K_per_cm3": 2.8e+19, "conduction_bottom_at": "K", "distance_to_the_next_conduction_band_eV": 1.78, "hole_mass_mₑ": 0.73, "hole_masses_by_direction_mₑ": {"in the ab plane": 0.51, "along c": 5.0}, "hole_density_of_states_mass_mₑ": 2.0, "effective_density_of_valence_states_at_300_K_per_cm3": 7e+19, "valence_top_at": "A", "distance_to_the_next_valence_band_eV": 0.0}, "structure": {"cell": {"a": 3.754, "c": 6.691}, "sites": [["Tm", "2d", "1/3", "2/3", 0.2923], ["O", "2d", "1/3", "2/3", 0.6252], ["Se", "1a", 0, 0, 0]], "relaxed_in": "r²SCAN", "starting_structure": "a calculated one from the Materials Project"}, "ground_state": {"method": "r²SCAN", "program": "our DFT code", "energy_above_hull_meV_per_atom": 0, "magnetic_order_without_4f_moments": "none"}, "notes_on_the_results": {"notes": ["Two bands meet at the valence top, to within 5 meV.", "HSE06 puts the conduction bottom at Γ, so the electrons' masses may differ from these."]}, "run_times": {"this_property": ["Our DFT code, r²SCAN single point with band energies, 5 runs (5 atoms, 144 k-points): from 11 s (bands at 84 k-points) to 21 s (bands at 320 k-points) on 4 vCPUs (Intel Xeon), summing to 82 s.", "BoltzTraP2, band interpolation and Boltzmann transport (5 atoms, 3 bands, 458 irreducible k-points): 8 s on 4 vCPUs (Intel Xeon).", "Together these used 6.0 vCPU-minutes."]}}